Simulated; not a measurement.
{"formula": "BaPd2O4", "space_group": "I4_1/a", "property": "relaxed structure and formation energy", "method": {"name": "r²SCAN", "program": "dft", "known_error": "On oxides and halides in our tests, it missed measured formation enthalpies by 0.07 eV per atom and volumes by 1% on average. Its competing phases and elements may have used one too. Put on one zero, their energies agreed within 0.13 meV per atom in nine of ten, but about one magnetic run in fifty ended in another state."}, "notes": ["A learned potential took the relaxation's first steps, and DFT finished it. No distortion of lower symmetry was looked for, except any that an order of spins or orbitals brings, so the crystal may be unstable against one.", "The hull is built from a list of measured and predicted phases of these elements, in the same method. Most of those were relaxed by a learned potential and then loosely by DFT, which in a few left the potential's cell as it was.", "In our tests the cohesive energies of 22 transition metals missed by 0.4 eV per atom on average, and a compound carries its elements' errors in proportion.", "The states at the Fermi level are averaged over about 0.1 eV.", "The formation energy is relative to bcc Ba, fcc Pd (ferromagnetic in r²SCAN, unlike the real metal; the moments lower that metal by about 10 meV per Pd atom) and O₂ molecules.", "Our list of phases has no other structure of this formula, so none was compared.", "The relaxed crystal is itself among the listed phases, one from the Materials Project.", "Without a U, r²SCAN can turn an insulating oxide or halide with moments into a metal.", "r²SCAN can give a metal moments that are too large, or that the real one lacks, and can choose the wrong order."], "values": {"formation_energy_eV_per_atom": -1.28, "energy_above_hull_meV_per_atom": 76, "cohesive_energy_eV_per_atom": 4.37, "band_gap_eV": 0.0, "states_at_fermi_level_per_eV_per_atom": 0.46, "unenhanced_sommerfeld_coefficient_mJ_per_K2_per_mol_of_atoms": 1.08, "density_g_per_cm3": 6.73, "volume_Å3_per_atom": 14.59, "magnetic_order": "ferromagnetic", "kind_of_order_is_decided_in_this_method": true, "net_moment_μB_per_formula_unit": 1.99, "dimensions_of_bonding": 3, "is_polar": false, "nearest_neighbours_Å": {"Pd–O": 1.96, "Ba–O": 2.71}, "neighbours": {"Ba": "8 O (4 at 2.71 and 4 at 2.76 Å)", "Pd": "4 O (2 at 1.96 and 2 at 1.98 Å) [PdO₄ square]", "O": "2 Pd at 1.96 and 1.98 Å (120° apart) and 2 Ba at 2.71 and 2.76 Å"}, "shortest_distances_of_other_pairs_Å": {"Pd–Pd": 3.15, "Ba–Pd": 3.75}, "lowest_mixture_of_other_formulas": [{"formula": "BaPdO3", "space_group": "P6_3cm", "share_of_atoms": 0.714, "formation_energy_eV_per_atom": -1.664, "structure_is_by_analogy": true}, {"formula": "PdO", "space_group": "P4_2/mmc", "share_of_atoms": 0.286, "formation_energy_eV_per_atom": -0.586, "structure_is_from": "the Materials Project"}], "energy_above_that_mixture_meV_per_atom": 76}, "structure": {"origin_choice": 2, "cell": {"a": 6.293, "c": 10.314}, "sites": [["Ba", "4a", 0, 0.25, 0.125], ["Pd", "8d", 0, 0, 0.5], ["O", "16f", 0.148, 0.0128, 0.3313]], "relaxed_in": "r²SCAN", "before_relaxation": {"source": "a calculated one from the Materials Project", "space_group": "I4_1/a", "origin_choice": 2, "cell": {"a": 6.329, "c": 10.31}, "sites": [["Ba", "4a", 0, 0.25, 0.125], ["Pd", "8d", 0, 0, 0.5], ["O", "16f", 0.1482, 0.011, 0.3314]]}}, "notes_on_the_results": {"notes": ["Through its 8 O, Ba shares edges with 4 Ba and 4 Pd, and corners with 8 Pd. Through its 4 O, Pd shares edges with 2 Ba, and corners with 4 Ba and 4 Pd (Pd–O–Pd 120°)."]}, "run_times": {"relaxation_and_ground_state": ["The learned potential PET-MAD, first guess at the structure, which DFT may not use (14 atoms): 13 s on 4 vCPUs (Intel Xeon).", "r²SCAN single point, 11 runs: from 11 s (14 atoms, 128 k-points, spin-polarised, light settings) to 3.2 min (28 atoms, 256 k-points, spin-polarised) on 4 vCPUs, summing to 13 min.", "r²SCAN single point, 3 runs (spin-polarised): from 18 s (14 atoms, 128 k-points, light settings) to 22 s (28 atoms, 24 k-points) on 16 vCPUs (AMD EPYC), summing to 61 s.", "r²SCAN relaxation, 2 runs (spin-polarised): 75 s (14 atoms, 200 k-points, 5 steps) and 91 s (28 atoms, 100 k-points, 6 steps) on 4 vCPUs.", "r²SCAN relaxation, 3 runs (28 atoms, 108 k-points, spin-polarised): from 1.7 min to 2.3 min (both of those: 7 steps) on 16 vCPUs (AMD EPYC), summing to 6.0 min.", "r²SCAN relaxation (28 atoms, 256 k-points, spin-polarised, 7 steps): 16 s on one H100 GPU.", "r²SCAN single point with band energies, 2 runs (14 atoms, 8×8×8 k-mesh, spin-polarised): 51 s (bands at 9 k-points) and 77 s (bands at 150 k-points) on 4 vCPUs (Intel Xeon).", "Together these used 3.1 vCPU-hours and 16 s of an H100."]}}